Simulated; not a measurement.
{"formula": "TiV3Al2", "space_group": "P4/nmm", "property": "altermagnetism and spin splitting", "method": {"name": "r²SCAN", "program": "dft", "known_error": "Its classing of a given order agreed with a second analysis for all 137 antiferromagnets in our tests, so it is as sure as the calculated order and structure."}, "notes": ["In the calculated order, spins are opposed in all of the V1–V2 pairs at 2.61 Å and in all of the V2–V2 pairs at 3.09 Å. An element's sites are numbered as they come in the structure. The real crystal's pattern can be another.", "The remaining notes are on the crystal's structure and ground state.", "r²SCAN can give a metal moments that are too large, or that the real one lacks, and can choose the wrong order.", "r²SCAN's large moments on V made several metals' volumes over 5% too large in our tests."], "values": {"is_altermagnet": false, "largest_spin_moment_within_a_sphere_μB": 1.65, "best_other_order_less_best_altermagnet_meV_per_magnetic_atom": -53}, "structure": {"origin_choice": 2, "cell": {"a": 4.487, "c": 8.996}, "sites": [["Ti", "2c", 0.25, 0.25, 0.1739], ["V", "2c", 0.25, 0.25, 0.8198], ["V", "4f", 0.75, 0.25, 0.3283], ["Al", "2a", 0.75, 0.25, 0], ["Al", "2c", 0.25, 0.25, 0.5045]], "relaxed_in": "r²SCAN", "starting_structure": "a calculated one from the Alexandria database"}, "ground_state": {"method": "r²SCAN", "program": "dft", "energy_above_hull_meV_per_atom": 85, "magnetic_order": "antiferromagnetic"}, "notes_on_the_results": {"notes": ["It isn't an altermagnet, since a translation takes one spin's atoms to the other's, which makes the two spins' bands the same at every k-point. Of the orders that were searched, the best altermagnet lies 53 meV per V higher. That compares the best order of each sort on the structure and k-points of the search's rougher runs, and so leaves out what each gains by relaxing."]}}